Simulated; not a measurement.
{"subject": "Diffusion of one Cl adatom on monolayer 1T-HfS₂", "series": ["Adatoms on monolayer 1T-HfS₂, in which the adatom changes", "Cl adatoms on free-standing monolayers, in which the monolayer changes"], "substrate": "The cell has Hf₁₆S₃₂ and one adatom, in 14.53 × 14.53 Å at 60°, and is 18.4 Å high. The sheet is free-standing, with no atom held, and its unstrained r²SCAN+rVV10 lattice constant is 3.634 Å. The clean slab was relaxed in each semilocal method, also from one random shake, which found nothing lower by over 0.02 eV.", "method": {"r²SCAN+rVV10": "Plane-wave PAW in the DFT code, with a cutoff of 450 eV (the middle of a smooth one), 2 × 2 k-points centred on Γ, Gaussian smearing of 0.01 eV extrapolated to zero, and a dipole correction. Spin is collinear, with a free moment. Each site and saddle is converged to 0.03 eV/Å on DFT's own forces, and each saddle's DFT curvature along its path is negative or nearly zero, unless a doubt says otherwise. Forces had an SCF tolerance of 1e-6 eV an atom, which is looser than the default. Each energy had the default, and the program's search for lower electronic states.", "rev-vdW-DF2": "Converged in the same way at its own lattice constant (-0.1%), with a cutoff of 420 eV. r²SCAN+rVV10's points didn't give its barriers, so it had a search of its own, from those paths.", "PBEsol": "Converged in the same way at its own lattice constant (-1.0%), with a cutoff of 420 eV. r²SCAN+rVV10's points didn't give its barriers, so it had a search of its own, from those paths.", "HSE06+D3(BJ)": "Single points on r²SCAN+rVV10's structures, at 420 eV, with the search for lower electronic states. D3 has its published weights, under which its coefficients can jump along a path, so the barriers are HSE06's without it. Only each route's highest saddle was repeated.", "search": "The learned potential PET-MAD-S v1.6.0, corrected to this case's 22 r²SCAN+rVV10 points, proposed the structures. From 8 unlike places it found 3 sites and traced 2 paths between sites. Exchange with the surface's atoms isn't covered. Every energy here is DFT's, but which sites a saddle joins, and the stability of each point in other directions, rest on that corrected potential.", "left_out": "The energies have no zero-point or thermal part, and no spin–orbit coupling. The cell is neutral, and the surface has no defects but those named."}, "known_errors": ["Against 87 measured barriers on flat faces, mostly of metals, r²SCAN+rVV10's median error is 26% (0.08 eV), more often too high than too low, which misses our mark of 20%. Between cases that share an adatom or a substrate and differ by over 0.1 eV, it has the right order in 169 of 186 pairs, with a mean error of 47% of the mean difference. The measurements have errors too, and those of different laboratories sometimes differ severalfold. Only 9 of them aren't on metals (Ge(001), Si(001), TiO2(110), graphene), and there the median error is 31% (0.09 eV), or 26% in PBEsol.", "Against 26 measured adsorption energies of metal atoms, nearly all on metals, r²SCAN+rVV10's median error is 26% (0.53 eV; always guessing the measured median gives 15%), and it binds too strongly in 21. That misses our mark of 10%.", "A harder search from other starts, begun on another potential, was made for 10 random cases of this sort. It changed 1 of 8 barriers by over 0.03 eV (+0.03 eV), and 1 more had a value in only one of the searches. Rearranged structures are only met by chance, and it met one over 0.1 eV below the usual search's lowest in none of those cases. In one its lowest site was 0.4 eV (15%) higher.", "In 5 random cases on sheets, a wider cell changed barriers by a mean of 0.01 eV (2% of their mean size) and at most 0.02 eV, and adsorption energies by a mean of 0.03 eV (1% of their mean size) and at most 0.08 eV. In 1 case the larger cell gave no barrier."], "meanings": "An adsorption energy is from the clean slab and the free atom, and is negative where the atom binds. A barrier for hopping is the highest saddle on the lowest route that was found from the adatom's lowest site to a copy of it, less that site's energy. A structure counts as rearranged, and not as a site, if an atom of the slab has left its place, or if the adatom lies over 2 Å below where it would touch the slab from above (by covalent radii).", "doubts": ["Some of these results are doubtful; see the notes after them."], "energies_eV": {"barrier for hopping, in the easiest direction": {"r²SCAN+rVV10": 0.191, "rev-vdW-DF2": 0.324, "PBEsol": 0.382, "HSE06": 0.205}, "adsorption energy": {"r²SCAN+rVV10": -0.749, "rev-vdW-DF2": -1.039, "PBEsol": -1.198, "HSE06+D3(BJ)": -0.711}}, "agreement_between_methods": ["The barrier for hopping spans 0.191 eV among these 4 methods, or 69% of their mean size.", "The adsorption energy spans 0.487 eV among these 4 methods, or 53% of their mean size.", "They agree on the sign of each energy that more than one of them gives."], "rates_per_second": {"about": "At 25, 100, 250 and 400 °C, for crossing one copy of that saddle from the site that its barrier counts from, by transition-state theory with no tunnelling or recrossing. The prefactors haven't been checked against measurements, and an error of 0.1 eV in a barrier changes a rate 49-fold at 25 °C and 5.6-fold at 400 °C.", "hopping, in the easiest direction": {"prefactor": "6.2e12, 7.8e12, 1.1e13, 1.4e13 (assumed to be kT/h, so these rates may be tenfold off or more)", "r²SCAN+rVV10": "3.7e9, 2.0e10, 1.6e11, 5.2e11", "rev-vdW-DF2": "2.1e7, 3.3e8, 8.2e9, 5.3e10", "PBEsol": "2.2e6, 5.4e7, 2.3e9, 1.9e10", "HSE06": "2.1e9, 1.3e10, 1.2e11, 4.1e11", "fastest_over_slowest": "1.7e3, 3.8e2, 69, 27"}}, "routes_in_r²SCAN+rVV10": {"barrier for hopping, in the easiest direction": "Routes of this height span the whole plane. On the corrected potential one of them has 2 moves, of 2.1 and 2.1 Å, and advances by (-1.8, 3.1) Å."}, "sites_and_saddles_in_r²SCAN+rVV10": {"lowest site": {"place": "the site above S", "nearest_neighbours_A": "1 S at 2.33", "height_over_the_clean_slab's_outermost_atom_A": 2.26, "most_displaced_atom_of_the_slab": "S, by 0.06 Å", "adatom's_Bader_charge_e": -0.28, "adatom's_Hirshfeld_moment_muB": 0.43, "cell's_moment_muB": 1.0, "highest_filled_and_lowest_empty_level_at_the_sampled_k_points_from_the_vacuum_eV": {"r²SCAN+rVV10": [-6.4, -5.69], "HSE06+D3(BJ)": [-6.7, -5.45]}, "atoms_around_the_adatom_A": "Cl 0.00 0.00 0.00; S -0.02 0.00 -2.33; S 3.60 -0.01 -2.27; S 1.79 3.13 -2.27; S 1.80 -3.13 -2.27; S -1.82 3.13 -2.27; S -1.83 -3.13 -2.27; S -3.63 -0.01 -2.27; Hf 1.82 -1.07 -3.75; Hf -0.02 2.12 -3.75; Hf -1.86 -1.07 -3.75"}, "saddle of the hop": {"energy_over_the_lowest_site_eV": 0.191, "place": "a bond's middle", "nearest_neighbours_A": "1 S at 2.45, 1 Hf at 3.24", "height_over_the_clean_slab's_outermost_atom_A": 2.03, "most_displaced_atom_of_the_slab": "Hf, by 0.35 Å", "adatom's_Bader_charge_e": -0.31, "adatom's_Hirshfeld_moment_muB": 0.5, "cell's_moment_muB": 1.0, "highest_filled_and_lowest_empty_level_at_the_sampled_k_points_from_the_vacuum_eV": {"r²SCAN+rVV10": [-6.76, -5.77], "HSE06+D3(BJ)": [-7.12, -5.48]}, "adatom's_rough_share_of_the_motion_along_the_path": 0.48, "atoms_around_the_adatom_A": "Cl 0.00 0.00 0.00; S -1.21 0.70 -2.01; Hf 0.77 -0.44 -3.12; S 2.69 0.66 -1.96; S 0.77 -2.66 -1.96; S -2.90 -2.53 -2.04; S 0.75 3.77 -2.04"}, "other site 1": {"energy_over_the_lowest_site_eV": 0.067, "nearest_neighbours_A": "1 Hf at 2.42", "height_over_the_clean_slab's_outermost_atom_A": 1.93, "most_displaced_atom_of_the_slab": "Hf, by 0.95 Å, with its neighbours 1 Cl at 2.42, 3 S at 2.56, 3 S at 2.77 Å", "adatom's_Bader_charge_e": -0.58, "adatom's_Hirshfeld_moment_muB": 0.0, "atoms_around_the_adatom_A": "Cl 0.00 0.00 0.00; Hf 0.00 0.00 -2.42; S -2.14 1.24 -1.76; S 0.00 -2.47 -1.76; S 2.14 1.24 -1.76; S -3.69 -2.13 -1.94; S 0.00 4.26 -1.94; S 3.69 -2.13 -1.94"}}, "in_the_other_searches": {"rev-vdW-DF2": {"lowest site": {"nearest_neighbours_A": "1 Hf at 2.43", "size_of_the_adatom's_moment_muB": 0.0}, "saddle of the easiest hop": {"place": "a bond's middle", "nearest_neighbours_A": "1 S at 2.47, 1 Hf at 3.29", "size_of_the_adatom's_moment_muB": 0.47}}, "PBEsol": {"lowest site": {"nearest_neighbours_A": "1 Hf at 2.42", "size_of_the_adatom's_moment_muB": 0.0}, "saddle of the easiest hop": {"place": "a bond's middle", "nearest_neighbours_A": "1 S at 2.38, 1 Hf at 3.26", "size_of_the_adatom's_moment_muB": 0.43}}}, "clean_surface": {"band_edges_on_a_Γ_centred_3x3_mesh_from_the_vacuum_eV": {"r²SCAN+rVV10": [-6.71, -5.08], "HSE06+D3(BJ)": [-7.02, -4.89]}, "the_same_at_the_k_points_of_the_adatom's_runs,_which_can_miss_the_edges": {"r²SCAN+rVV10": [-6.71, -5.08], "HSE06+D3(BJ)": [-7.02, -4.89]}}, "free_atom": {"moment_muB": {"r²SCAN+rVV10": 1.0, "rev-vdW-DF2": 1.0, "PBEsol": 1.0, "HSE06+D3(BJ)": 1.0}}, "notes_on_the_results": {"doubts": ["In r²SCAN+rVV10 the other site 1 has partly filled or nearly touching levels, so the energy and moment there may depend on the cell and the k-mesh, and no polaron was sought."]}, "run_times": ["r²SCAN+rVV10 scan of a sheet's lattice constant in the DFT code (3 atoms): 15 s on 8 vCPUs (AMD EPYC).", "r²SCAN+rVV10 relaxation of a clean slab (48 atoms): 100 s on 16 vCPUs (AMD EPYC).", "search for sites and paths on the learned potential PET-MAD-S v1.6.0 (49 atoms): 68 s on 8 vCPUs (AMD EPYC).", "r²SCAN+rVV10 single points that steer the search in the DFT code, 5 runs (49 atoms): 53 to 176 s each on 16 vCPUs (AMD EPYC, Intel Xeon).", "search for sites and paths on the learned potential PET-MAD-S v1.6.0, corrected to the DFT points so far, 7 runs (49 atoms): 71 to 135 s each on 8 vCPUs (AMD EPYC, Intel Xeon).", "r²SCAN+rVV10 points that settle a minimum, and its search for lower states, in the DFT code, 2 runs (49 atoms): 257 to 317 s each on 16 vCPUs (AMD EPYC).", "r²SCAN+rVV10 points that settle a saddle, and its search for lower states, in the DFT code (49 atoms): 333 s on 16 vCPUs (AMD EPYC).", "r²SCAN+rVV10 single point of a clean slab, with the search for lower states, in the DFT code (48 atoms): 96 s on 16 vCPUs (AMD EPYC).", "r²SCAN+rVV10 states of a free atom in the DFT code (1 atoms): 175 s on 8 vCPUs (AMD EPYC).", "r²SCAN+rVV10 single point of a clean slab, for its band edges, in the DFT code (48 atoms): 9 s on one H200.", "rev-vdW-DF2 scan of a sheet's lattice constant in the DFT code (3 atoms): 22 s on 8 vCPUs (AMD EPYC).", "rev-vdW-DF2 relaxation of a clean slab, 2 runs (48 atoms): 21 to 74 s each on 16 vCPUs (AMD EPYC).", "rev-vdW-DF2 single point of a clean slab, with the search for lower states, in the DFT code (48 atoms): 48 s on 16 vCPUs (AMD EPYC).", "rev-vdW-DF2 states of a free atom in the DFT code (1 atoms): 169 s on 8 vCPUs (AMD EPYC 9755).", "rev-vdW-DF2 points that settle a minimum, and its search for lower states, in the DFT code, 2 runs (49 atoms): 164 to 168 s each on 16 vCPUs (AMD EPYC).", "rev-vdW-DF2 points that settle a saddle, and its search for lower states, in the DFT code (49 atoms): 269 s on 16 vCPUs (AMD EPYC).", "rev-vdW-DF2 single points that steer the search in the DFT code, 2 runs (49 atoms): 59 to 67 s each on 16 vCPUs (AMD EPYC, Intel Xeon).", "PBEsol scan of a sheet's lattice constant in the DFT code (3 atoms): 12 s on 8 vCPUs (AMD EPYC).", "PBEsol relaxation of a clean slab, 2 runs (48 atoms): 11 to 49 s each on 16 vCPUs (AMD EPYC).", "PBEsol single point of a clean slab, with the search for lower states, in the DFT code (48 atoms): 43 s on 16 vCPUs (AMD EPYC).", "PBEsol states of a free atom in the DFT code (1 atoms): 29 s on 8 vCPUs (AMD EPYC).", "PBEsol points that settle a minimum, and its search for lower states, in the DFT code, 3 runs (49 atoms): 112 to 240 s each on 16 vCPUs (AMD EPYC).", "PBEsol points that settle a saddle, and its search for lower states, in the DFT code (49 atoms): 286 s on 16 vCPUs (AMD EPYC).", "PBEsol single points that steer the search in the DFT code, 2 runs (49 atoms): 38 to 114 s each on 16 vCPUs (AMD EPYC, Intel Xeon).", "HSE06+D3(BJ) single point of a clean slab, with the search for lower states, in the DFT code (48 atoms): 32 s on one H200.", "HSE06+D3(BJ) states of a free atom in the DFT code (1 atoms): 88 s on 8 vCPUs (AMD EPYC 9755).", "HSE06+D3(BJ) single point of a clean slab, for its band edges, in the DFT code (48 atoms): 13 s on one H200.", "HSE06+D3(BJ) single points, with the search for lower states, in the DFT code (49 atoms): 1,468 s on 32 vCPUs (AMD EPYC 9755)."]}